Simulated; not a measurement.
{"step": "SiHOC(CH3)(CHC(CH3)(O))* → acac* + SiH*", "abbreviations": {"acac": "acetylacetonate, C5H7O2"}, "face": "CoSi(100)", "about": "Part of a network of reactions for the thermal atomic layer deposition of CoSi on itself. The slab was cut from the crystal at rev-vdW-DF2's lattice (a = 4.419 Å), and is 7.5 Å thick, with its lowest 50% of atoms held and Co and Si outermost. In rev-vdW-DF2 it had the lowest surface energy, by only 1 to 3%, of 29 endings of 6 low-index faces that aren't polar, each in its smallest cell, at chemical potentials midway between those of the film's equilibria with its two neighbouring solids. In rev-vdW-DF2's tests of this slab with Cl, CO and an adatom, a finer k-mesh than the energies' moved an energy of adsorption by up to 0.008 eV (0.5%), a wider cell (where the site was the same) by 0.005 eV (0.3%), and more held layers by 0.01 eV (0.7%), where the percentages are of those energies' mean size. The clean slab has no moment in rev-vdW-DF2, but r²SCAN+rVV10 has a magnetic state that is 20 meV an atom lower, which isn't used.", "method": "Plane-wave PAW DFT in our DFT code. rev-vdW-DF2 made the structures and vibrations, from starts that learned potentials proposed, and r²SCAN+rVV10, optB88-vdW and RPBE are single points on those structures. optB88-vdW is close kin to rev-vdW-DF2, so their agreement shows little, and RPBE has no dispersion, so it binds large fragments too weakly. A star marks what is adsorbed. Each fragment is alone in its cell on a clean face, where a film that grows is crowded and rough. Energies are electronic, with no zero-point energy unless they say so. The slab is Co48Si48, with its lowest 48 atoms held, in a cell of 1.17 nm² by 25 Å, with a dipole correction. Its k-mesh is 2×2 shifted for structures and 3×3 for energies, which are extrapolated from a Gaussian smearing of 0.2 eV. Each energy had a search for lower electronic states. rev-vdW-DF2's also tested for a magnet, and the other methods have spin only where it found one. Wavenumbers are with the slab held still, so by the reduced mass the stretch of a bond to one of its atoms is too low, by up to about half where that atom is much the lighter. Reactants and products are each at their lowest found, and apart, from runs that aren't among those timed here. Atoms count as bonded within 1.22 times the sum of their covalent radii plus 0.1 Å, and hollows of different stacking aren't told apart.", "search": "The learned potential PET-MAD began 18 scans and 40 guesses with the bonds half made, and refined the lowest, which it also tried at 24 other places. Another learned potential climbed from 32 copies of the lowest tops. DFT tried 3 of the lowest paths, and a lower one may exist. Moves between sites and conformers are taken to be faster than the step. One calculator jumped between all these structures, which is the likely cause of any warning on its trajectory's energy.", "known_errors": ["Against 15 barriers of small molecules on Ru, Rh, Ir and NiAl, derived from measurements (three are those of functionals that match molecular beams, one of them RPBE), the mean absolute error was 0.41 eV (46% of the mean size) in rev-vdW-DF2, 0.50 (55%) in r²SCAN+rVV10, 0.35 (39%) in optB88-vdW and 0.16 (18%) in RPBE. On average rev-vdW-DF2 put the 7 from the gas 0.56 eV (77%) too low, the 5 splittings on the surface 0.29 eV (31%) too low and the 3 recombinations 0.28 eV (22%) too high. In rev-vdW-DF2, 29 differences between them of over 0.2 eV (0.87 on average) were 58% off, and 86% had the right sign. So rev-vdW-DF2 missed our pass mark (0.2 eV and 25%, with differences under 50% off and 85% right in sign). RPBE met it. Trends between faces are barely tested. No measured case had a halogen, a precursor or a large ligand, or was on Mo or a silicide.", "A random 162 steps were searched again on PET-MAD alone, about three times as hard and from another seed. In rev-vdW-DF2 its top was over 0.1 eV lower (about 14% of a typical barrier) in 24, and that much higher in 11. Only 10 of the lower ones were converged saddles that lead to the products, and those were at most 0.5 eV lower.", "As a test of the program alone, VASP made r²SCAN+rVV10 single points on the same structures for 1099 steps of smaller fragments without spin. Its barriers differed from our DFT code's by a mean 0.004 eV (0.6% of their mean size), and by at most 0.03."], "outcome": "The top is a saddle that was converged on DFT's forces, with a negative curvature along its mode. DFT relaxations from its two sides gave the structures before and after it. Those could stop at 0.05 eV/Å, so either may be a shelf and no true minimum.", "top_above_the_reactants_eV": {"rev-vdW-DF2": 1.08, "r²SCAN+rVV10": 1.14, "optB88-vdW": 1.03, "RPBE": 0.88, "range": "0.26 eV, 25% of their mean size (0.11 eV without RPBE)"}, "reaction_energy_eV": {"rev-vdW-DF2": 0.42, "r²SCAN+rVV10": 0.43, "optB88-vdW": 0.41, "RPBE": 0.26, "range": "0.17 eV, 45% of their mean size (0.02 eV without RPBE)", "signs": "agree"}, "rates": {"about": "By transition-state theory, at kT/h over the highest in free energy of the top and the two sides, with no tunnelling, diffusion or count of equivalent paths. Where two fragments meet, a constant is per site, and is to be multiplied by both coverages. The adsorbate's atoms vibrate harmonically on a rigid slab, with imaginary modes and those under 50 cm⁻¹ raised to that, which understates the entropy of what is loosely bound.", "°C": [200, 300, 400], "forward": {"rev-vdW-DF2_zero_point_change_to_the_top_eV": 0.0, "rev-vdW-DF2_prefactor_over_the_top_at_300_°C_per_s": "2.6e+13", "log10_rate_constant_per_s": {"rev-vdW-DF2": [1.8, 3.9, 5.4], "r²SCAN+rVV10": [1.2, 3.4, 4.9], "optB88-vdW": [2.4, 4.4, 5.8], "RPBE": [4.0, 5.7, 6.9], "range": [2.8, 2.3, 2.0], "range_without_RPBE": [1.2, 1.0, 0.9]}}, "backward": {"rev-vdW-DF2_zero_point_change_to_the_top_eV": 0.03, "rev-vdW-DF2_prefactor_over_the_top_at_300_°C_per_s": "3.0e+12", "log10_rate_constant_per_s": {"rev-vdW-DF2": [5.0, 6.4, 7.3], "r²SCAN+rVV10": [4.6, 6.0, 7.0], "optB88-vdW": [5.5, 6.7, 7.6], "RPBE": [5.5, 6.8, 7.6], "range": [0.9, 0.8, 0.6], "range_without_RPBE": [0.9, 0.7, 0.6]}}}, "in_rev-vdW-DF2": {"apart": {"SiHOC(CH3)(CHC(CH3)(O))*": "O to 1 Si; C to 1 Co (×2); Si to 2 Co and 3 Si; H to 1 Co", "acac*": "O to 1 Si (×2); C to 1 Co (×2)", "SiH*": "Si to 2 Co and 2 Si; H to 1 Co"}, "along_the_path": {"before": {"eV_against_the_top_on_the_structures_mesh": -0.99, "parting_O14–Si15_Å": 1.69, "bonded": "O to 1 Si; C to 1 Co (×2); Si to 2 Co and 3 Si"}, "top": {"eV_against_the_top_on_the_structures_mesh": 0.0, "parting_O14–Si15_Å": 2.73, "bonded": "C to 1 Co (×2); O to 1 Si; Si to 2 Co and 2 Si"}, "after": {"eV_against_the_top_on_the_structures_mesh": -0.04, "parting_O14–Si15_Å": 3.47, "bonded": "C to 1 Co (×2); O to 1 Si; Si to 3 Co and 2 Si"}}, "at_the_top": {"bonds_to_the_slab_Å": {"C5–Co(s)": [2.16], "O6–Si(s)": [1.72], "C7–Co(s)": [2.07], "Si15–Si(s)": [2.36, 2.4], "Si15–Co(s)": [2.38, 2.43]}, "own_bonds_Å": {"C1–C5": 1.51, "C5–O6": 1.4, "C5–C7": 1.43, "C7–C9": 1.46, "C9–C10": 1.5, "C9–O14": 1.25, "Si15–H16": 1.49}, "bader_charge_e": -0.86, "bader_charges_e": {"C1": 0.02, "C5": 0.4, "O6": -1.3, "C7": -0.14, "C9": 0.89, "C10": -0.01, "O14": -1.13, "Si15": 0.8}, "work_function_eV": {"clean": 4.79, "with_it": 4.56}, "d_band_centre_of_the_bonded_atoms_when_clean_eV": -1.15, "largest_move_of_a_slab_atom_Å": 0.26, "wavenumbers_cm-1": "57i 87 110 121 131 136 159 199 206 220 249 294 311 351 361 378 447 506 522 554 586 625 771 858 891 964 984 988 1004 1098 1240 1262 1333 1334 1386 1399 1402 1412 1434 1530 2121 2824 2940 2944 3003 3006 3025 3061", "structure_Å": "C1 0.00 0.00 2.46; H2 -0.84 0.71 2.46; H3 0.19 -0.34 3.49; H4 -0.29 -0.90 1.88; C5 1.28 0.60 1.93; O6 2.30 -0.35 1.87; C7 1.49 2.00 2.14; H8 0.58 2.54 2.43; C9 2.67 2.78 2.51; C10 3.95 2.13 2.95; H11 4.13 1.16 2.45; H12 4.79 2.81 2.80; H13 3.86 1.93 4.03; O14 2.55 4.03 2.57; Si15 0.69 5.44 1.15; H16 0.40 5.70 2.59; Co(s) 1.52 1.71 0.09; Si(s) 2.72 -0.41 0.20; Co(s) 1.06 4.21 -0.85; Si(s) -0.04 6.62 -0.80; Si(s) 2.74 5.79 0.05; Co(s) -1.36 4.90 -0.04"}}, "run_times": ["a search for a fragment's poses with the learned potential PET-MAD (112 atoms): 1,361 s on 16 vCPUs (AMD EPYC).", "a search for a step's saddles with the learned potential PET-MAD (112 atoms): 1,721 s on 16 vCPUs (AMD EPYC).", "rev-vdW-DF2 search for a saddle and its ends in our DFT code, with the learned potential PET-MAD choosing the steps, 2 runs (112 atoms): 805 to 1,811 s each on 16 vCPUs (AMD EPYC).", "rev-vdW-DF2 relaxation of a slab in our DFT code (96 atoms): 26 s on 16 vCPUs (AMD EPYC).", "rev-vdW-DF2 single point on a slab in our DFT code, with a search for lower electronic states, 3 runs (96 to 112 atoms): 18 to 810 s each on 16 vCPUs (AMD EPYC).", "r²SCAN+rVV10 single point on a slab in our DFT code, with a search for lower electronic states, 2 runs (96 to 112 atoms): 173 to 264 s each on 16 vCPUs (AMD EPYC).", "optB88-vdW single point on a slab in our DFT code, with a search for lower electronic states, 2 runs (96 to 112 atoms): 42 to 78 s each on 16 vCPUs (AMD EPYC).", "RPBE single point on a slab in our DFT code, with a search for lower electronic states, 2 runs (96 to 112 atoms): 36 to 87 s each on 16 vCPUs (AMD EPYC).", "searches for saddles and their ends with a learned potential, and not DFT (112 atoms): 23 s on one shared H100.", "rev-vdW-DF2 force constants of an adsorbate by finite differences in our DFT code, 3 runs (112 atoms): 649 to 840 s each on 16 vCPUs (AMD EPYC)."]}